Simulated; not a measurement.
{"formula": "CsIn3O5", "space_group": "Pnma", "property": "lattice thermal conductivity", "of": {"temperature_K": 300}, "method": {"name": "the phonons' Boltzmann equation with three-phonon, four-phonon and isotope scattering, and wave-like tunnelling between branches, on forces from r²SCAN", "program": "The DFT code, phono3py 4.13 and FourPhonon 1.3, with our own scripts for the force constants", "known_error": "Our test against measurement left out runs that failed such a check."}, "notes": ["The crystal is taken as perfectly ordered, and any mixing of its elements on one kind of site, as in a solid solution, would usually lower the conductivity, and greatly if their masses differ widely.", "An element's sites are numbered in the order in which the structure lists them.", "Wavevectors q are in the reciprocal axes of the conventional cell.", "The remaining notes are on the crystal's structure and ground state.", "The gap of an oxide of Zn, Cd, In or tetravalent Sn in r²SCAN is often half the real one."], "caution": "Some of these results are doubtful; see the notes after them.", "values": {"conductivity_W_per_m_K": null}, "structure": {"cell": {"a": 10.181, "b": 3.358, "c": 16.517}, "sites": [["Cs", "4c", 0.0345, 0.25, 0.121], ["In", "4c", 0.104, 0.25, 0.6652], ["In", "4c", 0.1861, 0.25, 0.3206], ["In", "4c", 0.3557, 0.25, 0.9903], ["O", "4c", 0.0251, 0.25, 0.4237], ["O", "4c", 0.2179, 0.25, 0.5578], ["O", "4c", 0.2283, 0.25, 0.8899], ["O", "4c", 0.3141, 0.25, 0.2205], ["O", "4c", 0.4266, 0.25, 0.7723]], "relaxed_in": "r²SCAN", "starting_structure": "a calculated one from the Materials Project"}, "ground_state": {"method": "r²SCAN", "program": "dft", "energy_above_hull_meV_per_atom": 0, "magnetic_order": "none"}, "notes_on_the_results": {"notes": ["The conductivity isn't settled, since the mesh of phonons is too coarse for it.", "The solution itself came to 2.67 W/(m K), as a mean over directions. That and the figures below may be far off, and count as no values. The force constants were fitted to the forces in 40 randomly displaced supercells, with Born charges found by perturbation theory with r²SCAN.", "By direction, the solution came to 1.18 W/(m K) along a, 5.35 along b and 1.47 along c.", "The heat capacity is 2.20 MJ/(m³ K). In displacements as large as classical thermal motion's, the cubic forces are 17% of the harmonic ones. The strongest bonds set that figure, which says little of a loosely held atom. Over all the modes, most of which carry little heat, the phonons' widths are on average 3.5% of their frequencies. Four-phonon collisions make 15% of the scattering of those that carry the heat.", "Half of the heat is carried by phonons below 59 cm⁻¹, and nine tenths below 153, in a spectrum that reaches 638. Half is carried by free paths of over 15 nm, in modes that hold 2.0% of the heat capacity. Half is carried by phonons that are faster than 2.1 km/s, and half by those that live longer than 6.7 ps. These medians follow whichever modes still carry the heat, so more scattering can raise them. Those figures are of the mean over directions. In the worst one, half of the heat is carried by modes that hold 0.34% of the heat capacity, and the carriers' velocities have a median component that way of 1.5 km/s, and their lifetimes a median of 11 ps. In the best, those are 2.2%, 2.1 km/s and 4.6 ps.", "By frequency, in steps of 25 cm⁻¹ from zero, the shares of the heat are 12, 23, 24, 13, 13, 4, 2, 2, 1 and 1%, with 4% above 250. By branch, counted from the lowest at each wavevector, the first 6 carry 11, 12, 4, 4, 3 and 1%, and the other 102 together 64%.", "These are the 8 modes with the largest shares of the heat on this mesh of 99 wavevectors, each with its number of equivalent wavevectors, its frequency, speed and lifetime, and their joint share: branch 5 at q = (0, 0, 1/3), ×2, 31 cm⁻¹, 3.5 km/s, 28 ps, 2.8%; branch 2 at q = (0, 0, 1/3), ×2, 16 cm⁻¹, 2.3 km/s, 60 ps, 2.6%; branch 1 at q = (0, 1/11, 0), ×2, 19 cm⁻¹, 2.3 km/s, 37 ps, 2.5%; branch 9 at q = (1/3, 1/11, 1/3), ×8, 59 cm⁻¹, 3.0 km/s, 9.0 ps, 2.4%; branch 2 at q = (1/3, 0, 1/3), ×4, 29 cm⁻¹, 2.2 km/s, 19 ps, 2.2%; branch 9 at q = (0, 1/11, 1/3), ×4, 59 cm⁻¹, 3.2 km/s, 14 ps, 2.1%; branch 8 at q = (1/3, 1/11, 1/3), ×8, 57 cm⁻¹, 2.7 km/s, 9.9 ps, 2.0%; branch 2 at q = (0, 1/11, 0), ×2, 22 cm⁻¹, 2.4 km/s, 27 ps, 1.9%. The modes nearest Γ also stand for the longer waves that the mesh misses, so their shares, and those of the lowest frequencies, depend on the mesh.", "It would be 18% higher without four-phonon scattering, the same with one isotope of each element, and 3% lower by relaxation times, which treat every collision as resisting the flow. Tunnelling between modes gives 13% of it, or 0.33 W/(m K), which is left out of the shares of the heat above. Our own correction for the longest sound waves, which phono3py's mesh samples poorly, gives 8% of the conductivity. In grains of 100 nm, whose walls scatter every phonon, it is 2.25 W/(m K), or 84% as much. That includes 0.34 W/(m K) of tunnelling, which was calculated again with the walls' scattering added to the modes' widths. Of the heat in those grains, tunnelling aside, half is carried below 67 cm⁻¹ and nine tenths below 179, and the lowest three branches carry 21%. With tunnelling, the conductivity within such a grain is 0.98 W/(m K) along a, 4.66 along b and 1.11 along c. Tunnelling isn't calculated again for the mean values without four-phonon scattering and with one isotope of each element, but is held at 0.33 W/(m K).", "By the fitted force constants, the lowest optical mode at Γ is 22 cm⁻¹, moving the atoms mostly along a, with 55% of its kinetic energy on In (29% on In2 and 22% on In1), 26% on Cs and 20% on O; and the lowest mode of the waves that double the cell, at q = (0, 0, 1/2), is 18 cm⁻¹, moving the atoms mostly along a, with 60% of its kinetic energy on In (23% on In2 and 22% on In1), 25% on Cs and 15% on O. Under 40 cm⁻¹ the fit can be off by tens of cm⁻¹, and can hide a weak instability. A mode can be low because its atoms are heavy, so these shares needn't show which atom is held most loosely.", "A separate calculation of its harmonic spectrum, by frozen waves, found no imaginary mode at its own wavevectors."]}, "run_times": {"this_property": ["Drawing of randomly displaced supercells: 2 s on 4 vCPUs (AMD EPYC).", "r²SCAN single point, 44 runs: from 15 s (144 atoms, 2 k-points) to 65 s (144 atoms, 4 k-points) on 16 vCPUs (Intel Xeon), summing to 24 min.", "r²SCAN DFPT permittivity and Born charges with their ground state (36 atoms, 24 k-points, further k-points of its own for the field's response): 3.1 min on 16 vCPUs (Intel Xeon).", "phono3py and FourPhonon, phonon Boltzmann transport with three-phonon scattering and randomly sampled four-phonon processes, after a fit of force constants to given forces (36 atoms, 99 three-phonon q-points): 6.2 min on 16 vCPUs (AMD EPYC).", "Together these used 9.0 vCPU-hours."]}}